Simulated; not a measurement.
{"material": "amorphous Be₀.₈Ti₀.₂O₁.₂ on InGaAs₂", "family": "amorphous insulators on silicon, germanium and other cubic channels", "design": {"channel": "InGaAs2", "host": "Be", "guest": "Ti", "share": 0.2, "nitrogen": 0}, "what": "one cell of amorphous Be₀.₈Ti₀.₂O₁.₂", "formula": "Be48Ti12O72", "method": "Quenched from the melt with the learned potential PET-MAD, which also gave the vibrations, and relaxed with its cell in r²SCAN (our DFT code). The gap with vibrations is from one snapshot, so its difference from the gap at rest is noisy. A gap is at Γ. It passes over one filled level for every 20 anions, and up to as many empty ones that are spread over fewer than ten atoms. The optical permittivity is from r²SCAN in VASP.", "check_against_measurements": {"summary": "This method failed its check, against internal photoemission from one group on 12 channels and photoemission from seven groups on silicon. Between channels, a change in the insulator's conduction edge over the channel's valence edge was 0.68 eV off (root mean square), where 0.5 was allowed and predicting no change gives 0.70. A change of insulator was 0.69 eV off for electrons, against 0.64, and 0.87 for holes, against 0.92. Without silica, both were about twice as far off as predicting no change. Against internal photoemission, the conduction edges of insulators other than silica lay 0.5 eV too low on silicon, on average, and 0.5 eV too high on germanium. Barriers for holes were 0.7 eV too high on average, and Al₂O₃'s and HfO₂'s on silicon 0.9 to 2.3 eV too high. Nine of the alloy channels weren't compared, SiGe among them. The channel's gap, which the barrier for electrons subtracts, is unchecked, as are the density, the permittivity and the bonds.", "properties": {}}, "caveats": ["By our own rule, a cell is partly crystallised if its cations' strongest Bragg peak is over half a perfect crystal's. Glassy ones have 0.15 to 0.4 of it, and some lie between.", "The hybrid's gaps of these glasses can miss those of real films by about 2 eV either way. Silica's is 9.9 eV against a measured 8.9 (Afanas'ev and Stesmans, 2000)."], "quench_ps": 15.3, "partly_crystallised": false, "density_g_cm3": 2.59, "optical_permittivity_zz": 3.186, "gap_ev": {"r2scan": 3.702, "hse06": 4.993, "dielectric_dependent_pbe0": 6.437, "dielectric_dependent_pbe0_with_vibrations": 6.436}, "cations": {"Be": {"anions_around": 3.5, "median_bond_angstrom": 1.586}, "Ti": {"anions_around": 4.75, "median_bond_angstrom": 1.852}}, "largest_force_left_ev_angstrom": 0.032, "structure_from_learned_potential": {"lattice_angstrom": [[11.176, 0.0, 0.0], [0.0, 11.176, 0.0], [0.0, 0.0, 11.176]], "sites_fractional": [["Be", 0.9822, 0.2221, 0.7119], ["Be", 0.2198, 0.548, 0.1072], ["O", 0.0388, 0.3317, 0.0271], ["O", 0.9023, 0.8659, 0.4129], ["O", 0.8286, 0.7692, 0.7232], ["O", 0.5667, 0.6779, 0.4477], ["Ti", 0.3849, 0.1604, 0.9386], ["Be", 0.7084, 0.5424, 0.6282], ["Be", 0.9413, 0.6898, 0.7246], ["O", 0.226, 0.7485, 0.9096], ["O", 0.5348, 0.969, 0.7677], ["Be", 0.9265, 0.5886, 0.4993], ["O", 0.7096, 0.9452, 0.5659], ["Be", 0.3452, 0.7192, 0.9837], ["O", 0.3192, 0.2902, 0.4272], ["O", 0.9017, 0.2301, 0.6023], ["Be", 0.2561, 0.4166, 0.4278], ["O", 0.2329, 0.9869, 0.1571], ["Be", 0.0283, 0.1554, 0.3019], ["O", 0.3898, 0.1169, 0.6028], ["O", 0.2757, 0.1896, 0.0521], ["O", 0.9548, 0.4512, 0.5126], ["O", 0.1628, 0.0544, 0.632], ["Be", 0.927, 0.9999, 0.3694], ["O", 0.457, 0.7636, 0.8897], ["O", 0.0552, 0.0788, 0.0251], ["O", 0.8242, 0.2782, 0.8707], ["Be", 0.007, 0.388, 0.4051], ["Be", 0.5472, 0.3596, 0.9646], ["O", 0.6958, 0.7891, 0.9066], ["Ti", 0.7136, 0.2995, 0.7545], ["Ti", 0.8524, 0.8592, 0.5813], ["Be", 0.7195, 0.7195, 0.7928], ["O", 0.4241, 0.2958, 0.2111], ["O", 0.1314, 0.4424, 0.3683], ["Be", 0.5796, 0.7471, 0.9591], ["Ti", 0.5803, 0.3551, 0.2186], ["Be", 0.9062, 0.3756, 0.6154], ["Be", 0.3285, 0.9306, 0.0774], ["Ti", 0.6804, 0.1203, 0.0637], ["O", 0.1316, 0.1985, 0.22], ["O", 0.4057, 0.3481, 0.968], ["Be", 0.0579, 0.0111, 0.7127], ["Be", 0.0166, 0.0061, 0.9105], ["O", 0.7794, 0.4189, 0.6639], ["Be", 0.7685, 0.8956, 0.9665], ["Be", 0.7036, 0.6652, 0.4249], ["Be", 0.4312, 0.9085, 0.8477], ["O", 0.9582, 0.041, 0.2425], ["Be", 0.6396, 0.0491, 0.8091], ["O", 0.5544, 0.864, 0.3157], ["Be", 0.2866, 0.0579, 0.6991], ["O", 0.5783, 0.0573, 0.1775], ["O", 0.3678, 0.0872, 0.3161], ["Be", 0.3553, 0.4734, 0.9147], ["O", 0.4349, 0.5355, 0.8181], ["O", 0.2231, 0.4048, 0.1171], ["O", 0.0006, 0.1246, 0.8109], ["O", 0.8511, 0.145, 0.0642], ["O", 0.5958, 0.4236, 0.3617], ["O", 0.7437, 0.8867, 0.1168], ["Be", 0.1328, 0.0319, 0.4997], ["O", 0.3496, 0.7753, 0.3746], ["Be", 0.9207, 0.1783, 0.4772], ["Be", 0.4849, 0.7954, 0.4316], ["Be", 0.3141, 0.6002, 0.5978], ["Be", 0.1154, 0.6643, 0.9244], ["Be", 0.8113, 0.2175, 0.3112], ["O", 0.8105, 0.1077, 0.4062], ["O", 0.2181, 0.4366, 0.8737], ["Ti", 0.1689, 0.4196, 0.7201], ["Be", 0.2129, 0.8567, 0.8269], ["O", 0.4554, 0.5817, 0.2489], ["O", 0.6564, 0.609, 0.7471], ["O", 0.6963, 0.0229, 0.9323], ["O", 0.2606, 0.3239, 0.6389], ["O", 0.3408, 0.5225, 0.4809], ["Ti", 0.9503, 0.219, 0.9516], ["Be", 0.131, 0.4372, 0.9866], ["O", 0.3574, 0.7988, 0.1067], ["O", 0.9375, 0.2743, 0.3493], ["O", 0.0887, 0.9178, 0.822], ["Ti", 0.5069, 0.5233, 0.4594], ["Be", 0.253, 0.008, 0.2896], ["Be", 0.0991, 0.5725, 0.3227], ["Ti", 0.5178, 0.0255, 0.3177], ["O", 0.7813, 0.6159, 0.5223], ["O", 0.5769, 0.4482, 0.0838], ["O", 0.452, 0.8884, 0.5412], ["Ti", 0.661, 0.7871, 0.1995], ["Be", 0.1258, 0.6871, 0.6019], ["O", 0.3177, 0.9091, 0.7491], ["O", 0.7087, 0.2495, 0.2209], ["Be", 0.4362, 0.6669, 0.785], ["O", 0.0276, 0.0946, 0.4382], ["Be", 0.3575, 0.2282, 0.3137], ["O", 0.9849, 0.6371, 0.3668], ["O", 0.3052, 0.1434, 0.8106], ["Be", 0.3353, 0.3203, 0.0927], ["Ti", 0.5219, 0.0204, 0.6082], ["O", 0.1112, 0.5699, 0.0203], ["O", 0.5759, 0.2162, 0.9925], ["O", 0.9083, 0.9152, 0.9419], ["Be", 0.1733, 0.1064, 0.1115], ["O", 0.5833, 0.0925, 0.4527], ["Be", 0.3286, 0.2385, 0.5568], ["O", 0.6491, 0.1502, 0.7127], ["Be", 0.3425, 0.8188, 0.6345], ["Be", 0.5574, 0.5032, 0.7582], ["O", 0.0189, 0.3563, 0.732], ["O", 0.2151, 0.785, 0.5662], ["Be", 0.4964, 0.5701, 0.1094], ["Ti", 0.342, 0.6932, 0.2347], ["O", 0.1963, 0.6218, 0.2325], ["O", 0.1874, 0.5715, 0.65], ["O", 0.9499, 0.9616, 0.6375], ["O", 0.0066, 0.696, 0.8431], ["O", 0.1993, 0.9562, 0.4038], ["O", 0.6023, 0.3848, 0.8325], ["O", 0.3574, 0.5821, 0.0382], ["O", 0.3967, 0.6927, 0.6584], ["Be", 0.1252, 0.3107, 0.142], ["Be", 0.9785, 0.8294, 0.8635], ["O", 0.582, 0.6919, 0.0877], ["Be", 0.8988, 0.7422, 0.3475], ["Be", 0.9468, 0.0521, 0.1117], ["O", 0.5641, 0.4804, 0.6012], ["O", 0.3964, 0.9883, 0.9679], ["Be", 0.7133, 0.0517, 0.48], ["O", 0.7635, 0.7103, 0.305], ["Be", 0.2467, 0.8381, 0.4455], ["O", 0.9895, 0.6845, 0.597]]}, "structure_after_r2scan": {"lattice_angstrom": [[11.289, -0.175, -0.097], [-0.175, 11.069, -0.05], [-0.097, -0.05, 11.082]], "sites_fractional": [["Be", 0.9764, 0.2193, 0.7082], ["Be", 0.2238, 0.547, 0.1105], ["O", 0.0427, 0.3307, 0.0296], ["O", 0.9029, 0.8569, 0.4094], ["O", 0.8475, 0.7798, 0.7432], ["O", 0.5683, 0.6821, 0.4545], ["Ti", 0.3849, 0.1628, 0.941], ["Be", 0.7121, 0.5428, 0.6293], ["Be", 0.9471, 0.6846, 0.7312], ["O", 0.2241, 0.7539, 0.9151], ["O", 0.5273, 0.9763, 0.7711], ["Be", 0.9261, 0.5866, 0.4981], ["O", 0.7177, 0.9334, 0.562], ["Be", 0.3446, 0.7236, 0.9864], ["O", 0.3175, 0.2895, 0.4238], ["O", 0.8998, 0.2248, 0.5941], ["Be", 0.2533, 0.4146, 0.426], ["O", 0.2295, 0.9842, 0.1548], ["Be", 0.0287, 0.144, 0.2931], ["O", 0.3861, 0.1227, 0.603], ["O", 0.2789, 0.1893, 0.0553], ["O", 0.9475, 0.4483, 0.5066], ["O", 0.1609, 0.056, 0.6299], ["Be", 0.9267, 0.9891, 0.3594], ["O", 0.4532, 0.769, 0.8905], ["O", 0.0571, 0.0802, 0.02], ["O", 0.8227, 0.2776, 0.8749], ["Be", 0.0034, 0.3845, 0.4011], ["Be", 0.5477, 0.3639, 0.9662], ["O", 0.6927, 0.7954, 0.9058], ["Ti", 0.712, 0.3028, 0.7594], ["Ti", 0.8555, 0.8517, 0.578], ["Be", 0.7289, 0.7245, 0.7967], ["O", 0.4308, 0.2969, 0.2128], ["O", 0.1284, 0.4405, 0.3691], ["Be", 0.5764, 0.7531, 0.9569], ["Ti", 0.585, 0.3608, 0.2198], ["Be", 0.9014, 0.371, 0.6097], ["Be", 0.3258, 0.9321, 0.0776], ["Ti", 0.6827, 0.1299, 0.0655], ["O", 0.1346, 0.1948, 0.2209], ["O", 0.4072, 0.3515, 0.9696], ["Be", 0.0564, 0.0099, 0.7082], ["Be", 0.0175, 0.0056, 0.9053], ["O", 0.7793, 0.4164, 0.6616], ["Be", 0.7655, 0.9013, 0.9724], ["Be", 0.7023, 0.6657, 0.4267], ["Be", 0.425, 0.9127, 0.849], ["O", 0.9626, 0.0247, 0.2316], ["Be", 0.6371, 0.0508, 0.8122], ["O", 0.558, 0.865, 0.3192], ["Be", 0.2824, 0.0584, 0.7], ["O", 0.584, 0.0563, 0.1762], ["O", 0.3738, 0.0854, 0.3127], ["Be", 0.3575, 0.4759, 0.9156], ["O", 0.4405, 0.5388, 0.82], ["O", 0.2295, 0.4039, 0.1218], ["O", 0.9946, 0.1233, 0.8081], ["O", 0.8547, 0.142, 0.0687], ["O", 0.6005, 0.4316, 0.3646], ["O", 0.7445, 0.8859, 0.1217], ["Be", 0.1296, 0.0302, 0.4961], ["O", 0.3532, 0.7804, 0.3783], ["Be", 0.921, 0.1709, 0.4687], ["Be", 0.488, 0.7998, 0.4383], ["Be", 0.3115, 0.6009, 0.5945], ["Be", 0.1136, 0.668, 0.9346], ["Be", 0.8117, 0.2124, 0.3053], ["O", 0.8093, 0.0963, 0.3947], ["O", 0.2199, 0.4359, 0.8732], ["Ti", 0.1646, 0.4184, 0.7189], ["Be", 0.2045, 0.8582, 0.8278], ["O", 0.459, 0.5863, 0.2511], ["O", 0.6684, 0.611, 0.7479], ["O", 0.6968, 0.0271, 0.9346], ["O", 0.251, 0.324, 0.6332], ["O", 0.3403, 0.5225, 0.479], ["Ti", 0.9502, 0.2157, 0.9546], ["Be", 0.1337, 0.4358, 0.9855], ["O", 0.3611, 0.8032, 0.1112], ["O", 0.9374, 0.2681, 0.3425], ["O", 0.0797, 0.9149, 0.8169], ["Ti", 0.5054, 0.5252, 0.4608], ["Be", 0.2535, 0.0087, 0.2878], ["Be", 0.0996, 0.5715, 0.3224], ["Ti", 0.5222, 0.0263, 0.3166], ["O", 0.7838, 0.6226, 0.5256], ["O", 0.5779, 0.4547, 0.0857], ["O", 0.4514, 0.8934, 0.5462], ["Ti", 0.6598, 0.7858, 0.2023], ["Be", 0.1253, 0.6848, 0.6006], ["O", 0.3105, 0.9112, 0.75], ["O", 0.7106, 0.2541, 0.2179], ["Be", 0.432, 0.6701, 0.7864], ["O", 0.0259, 0.0889, 0.4315], ["Be", 0.3611, 0.2272, 0.312], ["O", 0.9849, 0.6328, 0.3639], ["O", 0.303, 0.1467, 0.8115], ["Be", 0.3387, 0.3219, 0.0944], ["Ti", 0.5171, 0.0335, 0.6113], ["O", 0.1151, 0.5671, 0.0246], ["O", 0.5751, 0.2204, 0.9926], ["O", 0.908, 0.9189, 0.9555], ["Be", 0.1727, 0.1046, 0.1098], ["O", 0.5896, 0.0908, 0.4577], ["Be", 0.322, 0.2399, 0.5546], ["O", 0.6486, 0.1501, 0.7118], ["Be", 0.3405, 0.8215, 0.6355], ["Be", 0.5621, 0.5086, 0.7605], ["O", 0.0146, 0.3556, 0.7304], ["O", 0.2141, 0.7836, 0.5628], ["Be", 0.496, 0.5737, 0.1101], ["Ti", 0.3465, 0.6962, 0.238], ["O", 0.201, 0.6214, 0.2371], ["O", 0.1866, 0.5699, 0.6469], ["O", 0.9511, 0.9635, 0.6265], ["O", 0.0042, 0.6913, 0.855], ["O", 0.2009, 0.9581, 0.4029], ["O", 0.6036, 0.3895, 0.8351], ["O", 0.3576, 0.5848, 0.0391], ["O", 0.3935, 0.6953, 0.6591], ["Be", 0.1296, 0.3096, 0.1459], ["Be", 0.9547, 0.8245, 0.8589], ["O", 0.5793, 0.6955, 0.0843], ["Be", 0.8968, 0.7333, 0.3417], ["Be", 0.9447, 0.0286, 0.0966], ["O", 0.5643, 0.4826, 0.6031], ["O", 0.3934, 0.9911, 0.9698], ["Be", 0.7179, 0.0435, 0.4797], ["O", 0.7599, 0.7011, 0.3032], ["Be", 0.248, 0.8401, 0.4439], ["O", 0.9902, 0.6808, 0.6016]]}, "run_times": ["r²SCAN and HSE06 on the channel's crystal in our DFT code (8 atoms): 279 s on 16 vCPUs (AMD EPYC).", "melt, quench and vibrations of the glass with PET-MAD, 6 runs (132 atoms): 2,782 to 10,249 s each on 4 vCPUs (AMD EPYC).", "r²SCAN relaxation of the glass in our DFT code, 6 runs (132 atoms): 163 to 365 s each on 16 vCPUs (AMD EPYC, Intel Xeon).", "levels of the glass in our DFT code, once with HSE06 and twice with dielectric-dependent PBE0, 6 runs (132 atoms): 193 to 381 s each on 16 vCPUs (AMD EPYC).", "melt and quench of the insulator on the channel with PET-MAD, 10 runs (287 atoms): 1,102 to 2,551 s each on 16 vCPUs (AMD EPYC, Intel Xeon).", "r²SCAN relaxation of the stack in our DFT code, 10 runs (287 atoms): 243 to 424 s each on 16 vCPUs (AMD EPYC, Intel Xeon)."]}